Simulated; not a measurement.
{"series": "Exchange of hydroxide, oxide or water for H₃PO₄, to give Zr(IV) with 2 × phosphate, at a net charge of q", "what_changes": "the net charge q, by protons", "about": "These values are gathered from the members' own records, and the series may have further members that aren't given here. A pair of members is compared in the methods that have both. The methods disagree on it if two put it in opposite orders, each by more than any stated margin, and it's otherwise too close to tell if one is within that margin. Signs are counted likewise. A percentage is null where the mean size is within the margin. Agreement between methods doesn't show that they're right.", "quantities": [{"quantity": "log₁₀ K of exchange, with 12 outer waters", "methods_and_checks": ["Single points in def2-TZVPD and SMD water, with any CCSD(T) in a local approximation (DLPNO) and near its basis limit, on B3LYP-D4's structures and vibrations of the lowest forms that a learned potential proposed, at 25 °C. Any CCSD(T) has ωB97M-V's outer waters. All methods share their arrangements, which scatter by about 6 kJ/mol a solute, so small differences between members may be chance. We found too few measured constants of this sort to check it. As a rough guide, this is the check of our binding constants. Against 553 binding constants that were measured, or follow from measured constants, ωB97M-V's values with 12 outer waters were 2.5 powers of ten off on average (50% of their mean size), with a mean error of +1.8."], "members": [{"member": "q = +2", "note": "[Zr(H₂PO₄)(OH)(H₂O)₆]²⁺ + H₃PO₄ ⇌ [Zr(H₂PO₄)₂(H₂O)₆]²⁺ + H₂O.", "ωB97M-V": 3.3, "PBE0-D3(BJ)": 2.1, "r²SCAN-D4": 0.6}, {"member": "q = 0", "note": "[Zr(HPO₄)(OH)₂(H₂O)₃] + H₃PO₄ + H₂O ⇌ [Zr(HPO₄)(H₂PO₄)(OH)(H₂O)₅].", "ωB97M-V": 6.5, "PBE0-D3(BJ)": 3.2, "r²SCAN-D4": 4.2}], "agreement": {"margin": 0.5, "all methods": {"on_each_member's_sign": {"agree": 2, "disagree": 0}, "on_each_pair's_order": {"agree": 1, "disagree": 0}}, "PBE0-D3(BJ) against ωB97M-V": {"on_each_member's_sign": {"agree": 2, "disagree": 0}, "on_each_pair's_order": {"agree": 1, "disagree": 0}, "mean_difference": -2.25, "mean_absolute_difference_as_percent_of_the_mean_size": 45.9, "mean_absolute_difference_in_changes_between_members_as_percent_of_their_mean_size": 65.6}, "r²SCAN-D4 against ωB97M-V": {"on_each_member's_sign": {"agree": 2, "disagree": 0}, "on_each_pair's_order": {"agree": 1, "disagree": 0}, "mean_difference": -2.5, "mean_absolute_difference_as_percent_of_the_mean_size": 51.0, "mean_absolute_difference_in_changes_between_members_as_percent_of_their_mean_size": 12.5}}}, {"quantity": "log₁₀ K of exchange, with no outer waters", "methods_and_checks": ["Single points in def2-TZVPD and SMD water, with any CCSD(T) in a local approximation (DLPNO) and near its basis limit, on B3LYP-D4's structures and vibrations of the lowest forms that a learned potential proposed, at 25 °C. Each species' form was chosen by ωB97M-V, allowing for outer waters, and so needn't be its lowest without them, or in another method. We found too few measured constants of this sort to check it. As a rough guide, this is the check of our binding constants. Against 553 binding constants that were measured, or follow from measured constants, ωB97M-V's values with no outer waters were 9.3 powers of ten off on average (185% of their mean size), with a mean error of +9.3."], "members": [{"member": "q = +2", "note": "[Zr(H₂PO₄)(OH)(H₂O)₆]²⁺ + H₃PO₄ ⇌ [Zr(H₂PO₄)₂(H₂O)₆]²⁺ + H₂O.", "ωB97M-V": 7.9, "PBE0-D3(BJ)": 9.0, "r²SCAN-D4": 8.0, "LC-ωPBE-D3(BJ)": 9.4}, {"member": "q = 0", "note": "[Zr(HPO₄)(OH)₂(H₂O)₃] + H₃PO₄ ⇌ [Zr(HPO₄)(H₂PO₄)(OH)(H₂O)₄].", "ωB97M-V": 7.1, "PBE0-D3(BJ)": 8.1, "r²SCAN-D4": 7.9, "LC-ωPBE-D3(BJ)": 8.0}], "agreement": {"margin": 0.5, "all methods": {"on_each_member's_sign": {"agree": 2, "disagree": 0}, "on_each_pair's_order": {"agree": 0, "disagree": 0, "too_close_to_tell": 1}}, "PBE0-D3(BJ) against ωB97M-V": {"on_each_member's_sign": {"agree": 2, "disagree": 0}, "on_each_pair's_order": {"agree": 1, "disagree": 0}, "mean_difference": 1.05, "mean_absolute_difference_as_percent_of_the_mean_size": 14.0, "mean_absolute_difference_in_changes_between_members_as_percent_of_their_mean_size": 12.5}, "r²SCAN-D4 against ωB97M-V": {"on_each_member's_sign": {"agree": 2, "disagree": 0}, "on_each_pair's_order": {"agree": 0, "disagree": 0, "too_close_to_tell": 1}, "mean_difference": 0.45, "mean_absolute_difference_as_percent_of_the_mean_size": 6.0, "mean_absolute_difference_in_changes_between_members_as_percent_of_their_mean_size": 87.5}, "LC-ωPBE-D3(BJ) against ωB97M-V": {"on_each_member's_sign": {"agree": 2, "disagree": 0}, "on_each_pair's_order": {"agree": 1, "disagree": 0}, "mean_difference": 1.2, "mean_absolute_difference_as_percent_of_the_mean_size": 16.0, "mean_absolute_difference_in_changes_between_members_as_percent_of_their_mean_size": 75.0}}}, {"quantity": "the product's shortest bond from the centre to that ligand, in Å", "methods_and_checks": ["B3LYP-D4 in C-PCM water, with no outer waters. Each species' form was chosen by ωB97M-V, allowing for outer waters, and so needn't be its lowest without them, or in another method."], "members": [{"member": "q = +2", "note": "In [Zr(H₂PO₄)₂(H₂O)₆]²⁺.", "B3LYP-D4": 2.054}, {"member": "q = 0", "note": "In [Zr(HPO₄)(H₂PO₄)(OH)(H₂O)₄].", "B3LYP-D4": 2.078}]}]}